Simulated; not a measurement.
{"formula": "Pb2NdAl3O8", "space_group": "Pn-3m", "property": "dielectric response", "method": {"name": "r²SCAN perturbation theory, at 0 K", "program": "our DFT code", "known_error": "In our tests of r²SCAN on salts of Pb or Bi, without spin–orbit coupling, the static permittivity was typically 17% from the measured one and up to 68% (12 crystals), and no electronic permittivity under 10 was compared with a measurement, but no tested crystal had 4f in the core."}, "notes": ["The indices and the reflectance, at normal incidence, hold well below the gap and above the vibrations, and the polarisability is by Clausius and Mossotti's relation.", "Tensors have x along a and y in the plane of a and b, and a Born tensor is that of the atom at its site's listed position, with a row for each direction of the field. An element's sites are numbered in the structure's order.", "The listed frequencies are harmonic, at Γ and transverse, with each degenerate set given once. Stability away from Γ wasn't calculated.", "The remaining notes are on the crystal's structure and ground state.", "Nd is calculated as trivalent, with its 4f electrons held in the core, so their moment and levels are left out. Its PAW file is pslibrary's, regenerated with an added f projector that was set by agreement with VASP.", "The gap in r²SCAN is usually too narrow, but the 4f levels that are left out, above all Pr's and Tb's, can really lie inside a wide gap, and make the real one narrower still.", "With spin–orbit coupling a gap in r²SCAN is usually too narrow, so it needn't be nearer the real one than the gap without.", "The ground state's values with spin–orbit coupling are our DFT code's without it, plus the changes that VASP finds in r²SCAN, since our DFT code can't add it with our PAW files that hold 4f electrons in the core."], "caution": "The crystal's structure or ground state is in some doubt; see the notes after the results.", "structure": {"origin_choice": 2, "cell": {"a": 9.546}, "sites": [["Pb", "8e", 0.3827, 0.3827, 0.3827], ["Nd", "4b", 0, 0, 0], ["Al", "12f", 0.5, 0.25, 0.75], ["O", "8e", 0.1418, 0.1418, 0.1418], ["O", "24k", 0.0938, 0.0938, 0.7635]], "relaxed_in": "r²SCAN", "starting_structure": "a measured one from the Crystallography Open Database"}, "values": {"static_permittivity": 13.8, "electronic_permittivity": 3.63, "ionic_permittivity": 10.2, "refractive_index": 1.91, "principal_refractive_indices": [1.905, 1.905, 1.905], "birefringence": 0.0, "reflectance_below_the_gap": 0.097, "electronic_polarisability_Å3_per_formula_unit": 24.3, "static_permittivity_tensor": [[13.8, 0, 0], [0, 13.8, 0], [0, 0, 13.8]], "electronic_permittivity_tensor": [[3.63, 0, 0], [0, 3.63, 0], [0, 0, 3.63]], "born_charges_e": [{"site": "Pb", "mean": 2.68, "tensor": [[2.68, 0.49, 0.49], [0.49, 2.68, 0.49], [0.49, 0.49, 2.68]]}, {"site": "Nd", "mean": 4.06, "tensor": [[4.06, 0.4, 0.4], [0.4, 4.06, 0.4], [0.4, 0.4, 4.06]]}, {"site": "Al", "mean": 2.58, "tensor": [[1.94, 0, 0], [0, 2.9, 0.26], [0, 0.26, 2.9]]}, {"site": "O1", "mean": -2.51, "tensor": [[-2.51, -0.21, -0.21], [-0.21, -2.51, -0.21], [-0.21, -0.21, -2.51]]}, {"site": "O2", "mean": -2.02, "tensor": [[-2.02, 0.28, 0.11], [0.28, -2.02, 0.11], [0.18, 0.18, -2.03]]}], "infrared_active_frequencies_cm-1": [43, 70, 88, 136, 165, 223, 280, 339, 385, 415, 568, 654, 887], "permittivity_that_each_adds": [2.36, 1.2, 0.0, 2.91, 0.01, 0.01, 0.03, 3.07, 0.05, 0.03, 0.11, 0.05, 0.33], "other_optical_frequencies_cm-1": [49, 50, 52, 77, 81, 87, 104, 105, 111, 115, 128, 133, 149, 166, 182, 193, 197, 199, 220, 245, 259, 263, 263, 284, 305, 310, 313, 319, 332, 356, 378, 380, 389, 397, 402, 411, 431, 485, 486, 497, 497, 543, 548, 557, 585, 662, 848, 866, 905, 922, 927, 936, 943, 973, 973], "highest_polar_longitudinal_frequency_cm-1": 936}, "ground_state": {"method": "r²SCAN", "program": "our DFT code", "energy_above_hull_meV_per_atom": 16, "magnetic_order_without_4f_moments": "none"}, "notes_on_the_results": {"notes": ["Of the 10.2 that the ions add to the mean permittivity, 3.07 comes from the vibration at 339 cm⁻¹ (kinetic energy 84% O and 12% Al), 2.91 from that at 136 cm⁻¹ (51% Nd, 36% O and 13% Al) and 2.36 from that at 43 cm⁻¹ (35% Pb, 31% Nd and 25% O). The polar vibrations' mean frequency, weighted by what each adds and taken over inverse squares, is 78 cm⁻¹.", "The lowest optical vibration's kinetic energy is 35% Pb, 31% Nd and 25% O, and the highest one's 80% O and 20% Al.", "The structure's symmetry forbids piezoelectricity.", "The remaining notes are on the crystal's structure and ground state.", "The ground state's band edges weren't searched for again with spin–orbit coupling, so its gap with that may be too wide."]}, "run_times": {"this_property": ["Our DFT code, r²SCAN DFPT Γ-point phonons, permittivity and Born charges with their ground state (56 atoms, 3×3×3 k-mesh): 61 min on 16 vCPUs (Intel Xeon)."]}}